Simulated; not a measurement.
{"step": "SiCl2OH* → SiClOH* + Cl*", "face": "tetragonal MoSi₂(110)", "about": "Part of a network of reactions for the thermal atomic layer deposition of MoSi2 on itself. The slab was cut from the crystal at rev-vdW-DF2's lattice (a = 3.215, c = 7.867 Å), and is 6.8 Å thick, with its lowest 50% of atoms held and Mo and Si outermost. In rev-vdW-DF2 its surface energy is 8% above that of the lowest face that was tried, (112), at chemical potentials midway between those of the film's equilibria with its two neighbouring solids. In rev-vdW-DF2's tests of this slab with Cl, CO and an adatom, a finer k-mesh than the energies' moved an energy of adsorption by up to 0.005 eV (0.2%), a wider cell (where the site was the same) by 0.007 eV (0.3%), and more held layers by 0.04 eV (2.1%), where the percentages are of those energies' mean size. The film is taken to be this form of the crystal, though it may grow in another, or be amorphous.", "method": "Plane-wave PAW DFT in our DFT code. rev-vdW-DF2 made the structures and vibrations, from starts that learned potentials proposed, and r²SCAN+rVV10, optB88-vdW and RPBE are single points on those structures. optB88-vdW is close kin to rev-vdW-DF2, so their agreement shows little, and RPBE has no dispersion, so it binds large fragments too weakly. A star marks what is adsorbed. Each fragment is alone in its cell on a clean face, where a film that grows is crowded and rough. Energies are electronic, with no zero-point energy unless they say so. The slab is Mo28Si56, with its lowest 42 atoms held, in a cell of 1.25 nm² by 25 Å, with a dipole correction. Its k-mesh is 2×2 shifted for structures and 3×3 for energies, which are extrapolated from a Gaussian smearing of 0.2 eV. Each energy had a search for lower electronic states. rev-vdW-DF2's also tested for a magnet, and the other methods have spin only where it found one. Wavenumbers are with the slab held still, so by the reduced mass the stretch of a bond to one of its atoms is too low, by up to about half where that atom is much the lighter. Reactants and products are each at their lowest found, and apart, from runs that aren't among those timed here. Atoms count as bonded within 1.22 times the sum of their covalent radii plus 0.1 Å, and hollows of different stacking aren't told apart.", "search": "The learned potential PET-MAD began 18 scans and 40 guesses with the bonds half made, and refined the lowest, which it also tried at 24 other places. Another learned potential climbed from 32 copies of the lowest tops. DFT tried 3 of the lowest paths, and a lower one may exist. Moves between sites and conformers are taken to be faster than the step. One calculator jumped between all these structures, which is the likely cause of any warning on its trajectory's energy.", "known_errors": ["Against 15 barriers of small molecules on Ru, Rh, Ir and NiAl, derived from measurements (three are those of functionals that match molecular beams, one of them RPBE), the mean absolute error was 0.41 eV (46% of the mean size) in rev-vdW-DF2, 0.50 (55%) in r²SCAN+rVV10, 0.35 (39%) in optB88-vdW and 0.16 (18%) in RPBE. On average rev-vdW-DF2 put the 7 from the gas 0.56 eV (77%) too low, the 5 splittings on the surface 0.29 eV (31%) too low and the 3 recombinations 0.28 eV (22%) too high. In rev-vdW-DF2, 29 differences between them of over 0.2 eV (0.87 on average) were 58% off, and 86% had the right sign. So rev-vdW-DF2 missed our pass mark (0.2 eV and 25%, with differences under 50% off and 85% right in sign). RPBE met it. Trends between faces are barely tested. No measured case had a halogen, a precursor or a large ligand, or was on Mo or a silicide.", "A random 162 steps were searched again on PET-MAD alone, about three times as hard and from another seed. In rev-vdW-DF2 its top was over 0.1 eV lower (about 14% of a typical barrier) in 24, and that much higher in 11. Only 10 of the lower ones were converged saddles that lead to the products, and those were at most 0.5 eV lower.", "As a test of the program alone, VASP made r²SCAN+rVV10 single points on the same structures for 1099 steps of smaller fragments without spin. Its barriers differed from our DFT code's by a mean 0.004 eV (0.6% of their mean size), and by at most 0.03."], "outcome": "The top is a saddle that was converged on DFT's forces, with a negative curvature along its mode. DFT relaxations from its two sides gave the structures before and after it. Those could stop at 0.05 eV/Å, so either may be a shelf and no true minimum. The saddle's mode hardly changes the reacting Si–Cl distance, so it's mainly another motion, such as a turn, a slide or an approach to the slab.", "top_above_the_reactants_eV": {"rev-vdW-DF2": 0.06, "r²SCAN+rVV10": 0.02, "optB88-vdW": 0.04, "RPBE": -0.04, "range": "0.10 eV, of values near zero (0.04 eV without RPBE)"}, "reaction_energy_eV": {"rev-vdW-DF2": -0.05, "r²SCAN+rVV10": -0.11, "optB88-vdW": -0.1, "RPBE": -0.34, "range": "0.29 eV, 193% of their mean size (0.06 eV without RPBE)", "signs": "agree"}, "rates": {"about": "By transition-state theory, at kT/h over the highest in free energy of the top and the two sides, with no tunnelling, diffusion or count of equivalent paths. Where two fragments meet, a constant is per site, and is to be multiplied by both coverages. The adsorbate's atoms vibrate harmonically on a rigid slab, with imaginary modes and those under 50 cm⁻¹ raised to that, which understates the entropy of what is loosely bound.", "°C": [200, 300, 400], "forward": {"rev-vdW-DF2_zero_point_change_to_the_top_eV": 0.0, "rev-vdW-DF2_prefactor_over_the_top_at_300_°C_per_s": "2.4e+12", "log10_rate_constant_per_s": {"rev-vdW-DF2": [11.7, 11.8, 11.9], "r²SCAN+rVV10": [12.1, 12.2, 12.2], "optB88-vdW": [11.9, 12.0, 12.1], "RPBE": [12.8, 12.7, 12.7], "range": [1.1, 0.9, 0.8], "range_without_RPBE": [0.4, 0.4, 0.3]}}, "backward": {"rev-vdW-DF2_zero_point_change_to_the_top_eV": -0.01, "rev-vdW-DF2_prefactor_over_the_top_at_300_°C_per_s": "4.8e+11", "log10_rate_constant_per_s": {"rev-vdW-DF2": [10.5, 10.8, 10.9], "r²SCAN+rVV10": [10.4, 10.6, 10.8], "optB88-vdW": [10.3, 10.6, 10.8], "RPBE": [8.6, 9.2, 9.6], "range": [1.9, 1.6, 1.3], "range_without_RPBE": [0.2, 0.2, 0.1]}}}, "in_rev-vdW-DF2": {"apart": {"SiCl2OH*": "Si to 1 Mo and 1 Si; Cl to 1 Mo (×2)", "Cl*": "Cl to 1 Mo", "SiClOH*": "Si to 1 Mo"}, "along_the_path": {"before": {"eV_against_the_top_on_the_structures_mesh": -0.07, "parting_Si3–Cl4_Å": 2.39, "bonded": "Si to 1 Mo and 1 Si; Cl to 1 Mo (×2)"}, "top": {"eV_against_the_top_on_the_structures_mesh": 0.0, "parting_Si3–Cl4_Å": 2.47, "bonded": "Si to 1 Mo and 1 Si; Cl to 1 Mo"}, "after": {"eV_against_the_top_on_the_structures_mesh": -0.2, "parting_Si3–Cl4_Å": 3.78, "bonded": "Si to 1 Mo; Cl to 1 Mo"}}, "at_the_top": {"bonds_to_the_slab_Å": {"Si3–Mo(s)": [2.5], "Si3–Si(s)": [2.84], "Cl4–Mo(s)": [2.61]}, "own_bonds_Å": {"O1–H2": 0.97, "O1–Si3": 1.65, "Si3–Cl4": 2.47, "Si3–Cl5": 2.2}, "bader_charge_e": -0.57, "bader_charges_e": {"O1": -1.37, "H2": 0.58, "Si3": 1.59, "Cl4": -0.64, "Cl5": -0.73}, "work_function_eV": {"clean": 4.45, "with_it": 4.6}, "d_band_centre_of_the_bonded_atoms_when_clean_eV": -0.11, "largest_move_of_a_slab_atom_Å": 0.21, "wavenumbers_cm-1": "28i 58 84 123 132 153 174 182 216 279 321 373 777 879 3692", "structure_Å": "O1 0.00 0.00 3.62; H2 -0.38 -0.33 4.45; Si3 -0.80 -0.28 2.21; Cl4 -0.75 -2.75 2.38; Cl5 -2.90 -0.31 2.85; Si(s) -1.95 -1.26 -0.19; Mo(s) -0.24 0.63 -0.04; Mo(s) -1.02 -3.67 -0.05"}}, "notes": ["In RPBE the top lies below the reactants or the products, so the barrier is only the rise to the higher of those."], "run_times": ["a search for a fragment's poses with the learned potential PET-MAD (89 atoms): 633 s on 16 vCPUs (AMD EPYC).", "a search for a step's saddles with the learned potential PET-MAD (89 atoms): 549 s on 16 vCPUs (AMD EPYC).", "rev-vdW-DF2 search for a saddle and its ends in our DFT code, with the learned potential PET-MAD choosing the steps (89 atoms): 1,543 s on 16 vCPUs (Intel Xeon).", "rev-vdW-DF2 relaxation of a slab in our DFT code (84 atoms): 23 s on 16 vCPUs (AMD EPYC).", "rev-vdW-DF2 single point on a slab in our DFT code, with a search for lower electronic states, 3 runs (84 to 89 atoms): 23 to 334 s each on 16 vCPUs (AMD EPYC, Intel Xeon).", "r²SCAN+rVV10 single point on a slab in our DFT code, with a search for lower electronic states, 2 runs (84 to 89 atoms): 89 to 620 s each on 16 vCPUs (AMD EPYC, Intel Xeon).", "optB88-vdW single point on a slab in our DFT code, with a search for lower electronic states, 2 runs (84 to 89 atoms): 34 to 41 s each on 16 vCPUs (AMD EPYC).", "RPBE single point on a slab in our DFT code, with a search for lower electronic states, 2 runs (84 to 89 atoms): 37 to 108 s each on 16 vCPUs (AMD EPYC, Intel Xeon).", "searches for saddles and their ends with a learned potential, and not DFT (89 atoms): 21 s on one shared H100.", "rev-vdW-DF2 force constants of an adsorbate by finite differences in our DFT code (89 atoms): 1,141 s on 16 vCPUs (Intel Xeon)."]}